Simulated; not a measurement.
{"formula": "CaS3O10", "space_group": "P2_1/c", "property": "Seebeck coefficient against doping and temperature", "of": {"carriers": "holes"}, "method": {"name": "Boltzmann equation at a constant relaxation time, on HSE06's bands with spin–orbit coupling, as our own script fitted them to its levels and r²SCAN's", "program": "The DFT code and BoltzTraP2 26.3.1", "known_error": "In our only tests with gaps over 1 eV in r²SCAN, on three oxides and TiCoSb, whose gaps reach 2.2 eV, it fell short of all 14 measured coefficients, typically by a third. Our checks add no k-points between the lines that a note describes, so a value can occasionally be off by several times what they show, above all where many bands cross near an edge, as in a supercell."}, "notes": ["Each mass is that of one parabolic band with as many holes and the same conductivity or Seebeck coefficient.", "While one sign of carrier conducts, the coefficient depends on how the relaxation time changes with energy, and not on its length. The second set of values has scattering in proportion to the density of states, which in doped crystals missed measurements by more, nearly always falling short, and sometimes had the wrong sign.", "The highest power factor is sought among the dopings of 10¹⁷ to 10²¹ per cm³ that give the coefficient the carriers' own sign, and leave the Fermi level within 0.5 eV of the gap.", "Doping only moves the Fermi level in the static crystal's bands, which is crude at 10²¹ per cm³. Phonon drag and polarons are left out, and whether the crystal can be so doped or so heated isn't calculated.", "The remaining notes are on the crystal's structure and ground state.", "The gap in r²SCAN is typically 20 to 30% too narrow, by our tests."], "caution": "Some of these results are doubtful; see the notes after them.", "structure": {"cell": {"a": 8.425, "b": 9.075, "c": 12.935, "beta": 128.83}, "sites": [["Ca", "4e", 0.2259, 0.2253, 0.0228], ["S", "4e", 0.0556, 0.0763, 0.2128], ["S", "4e", 0.2961, 0.612, 0.1388], ["S", "4e", 0.3533, 0.6645, 0.502], ["O", "4e", 0.0078, 0.5759, 0.6728], ["O", "4e", 0.0918, 0.6552, 0.0795], ["O", "4e", 0.1182, 0.1609, 0.1497], ["O", "4e", 0.1646, 0.1045, 0.3511], ["O", "4e", 0.1784, 0.6497, 0.3488], ["O", "4e", 0.3196, 0.5644, 0.5716], ["O", "4e", 0.328, 0.0423, 0.6338], ["O", "4e", 0.3299, 0.6721, 0.0273], ["O", "4e", 0.4526, 0.6863, 0.26], ["O", "4e", 0.4608, 0.1578, 0.9793]], "relaxed_in": "r²SCAN", "starting_structure": "a calculated one from the Materials Project"}, "values": {"net_doping_per_cm3": [1e+18, 1e+19, 1e+20, 1e+21], "seebeck_coefficient_microvolt_per_K": {"300 K": [719, 521, 322, 118], "600 K": [757, 559, 360, 157], "900 K": [785, 586, 388, 187]}, "seebeck_coefficient_with_scattering_by_density_of_states_microvolt_per_K": {"300 K": [717, 518, 319, 120], "600 K": [759, 560, 362, 159], "900 K": [784, 585, 386, 185]}, "seebeck_coefficient_by_axis_microvolt_per_K": {"best conducting": {"300 K": [null, null, null, null], "600 K": [null, null, null, null], "900 K": [null, null, null, null]}, "second": {"300 K": [719, 520, 321, 115], "600 K": [762, 563, 365, 164], "900 K": [792, 593, 395, 195]}, "third": {"300 K": [null, null, null, null], "600 K": [null, null, null, null], "900 K": [null, null, null, null]}}, "conductivity_over_relaxation_time_1e18_per_ohm_m_s": {"300 K": [null, null, null, null], "600 K": [null, null, null, null], "900 K": [null, null, null, null]}, "conductivity_over_relaxation_time_by_axis_1e18_per_ohm_m_s": {"best conducting": {"300 K": [null, null, null, null], "600 K": [null, null, null, null], "900 K": [null, null, null, null]}, "second": {"300 K": [0.0028, 0.028, 0.28, 2.3], "600 K": [0.0017, 0.017, 0.17, 1.4], "900 K": [0.0012, 0.012, 0.12, 1.1]}, "third": {"300 K": [null, null, null, null], "600 K": [null, null, null, null], "900 K": [null, null, null, null]}}, "fermi_level_below_the_valence_band_top_eV": {"300 K": [-0.18, -0.12, -0.06, 0.02], "600 K": [-0.39, -0.27, -0.15, -0.02], "900 K": [-0.62, -0.44, -0.26, -0.07]}, "conductivity_mass_in_electron_masses": {"300 K": [null, null, null, null], "600 K": [null, null, null, null], "900 K": [null, null, null, null]}, "seebeck_mass_in_electron_masses": {"300 K": [5.8, 5.7, 5.6, 4.4], "600 K": [3.9, 3.9, 3.8, 3.3], "900 K": [3.2, 3.2, 3.2, 2.9]}, "highest_power_factor_over_relaxation_time_1e10_W_per_m_K2_s": {"300 K": null, "600 K": null, "900 K": null}, "doping_at_that_power_factor_per_cm3": {"300 K": null, "600 K": null, "900 K": null}, "seebeck_coefficient_at_that_power_factor_microvolt_per_K": {"300 K": null, "600 K": null, "900 K": null}, "gap_of_these_bands_eV": 7.28}, "ground_state": {"method": "r²SCAN", "program": "dft", "energy_above_hull_meV_per_atom": 0, "magnetic_order": "none"}, "notes_on_the_results": {"notes": ["The holes are so heavy that they may hop rather than move in bands, which the calculation assumes.", "The bands are r²SCAN's, corrected by a fit to HSE06's own levels at 34 k-points. Near the edges the fit misses a point that is left out of it by about 2 meV, on average.", "The bands have a gap of 7.28 eV, against a gap of 5.98 eV in r²SCAN with spin–orbit coupling.", "Within 0.3 eV of their top, the valence bands have maxima at the zone-boundary point k = (0.5, 0, 0) (one valley), at the zone-boundary point k = (0, 0.5, 0.5) (one valley, 0.06 eV lower), at Γ (one valley, 0.16 eV lower), at the zone-boundary point k = (0.5, 0, −0.5) (one valley, 0.17 eV lower) and further off at other points. Here k is in the reciprocal axes of the conventional cell. Valleys with a barrier of under 15 meV between them count as one. Where two bands cross, the interpolation can make the crossing look like a valley.", "The sums count the calculated bands' states within 1.2 eV of the band edges, with BoltzTraP2's limit on the Fermi function's argument (fd._FD_XMAX) set to 60. For the second set, our script finds the mean squared velocity at each energy in bins of 0.005 meV, on up to eight randomly shifted k-meshes.", "BoltzTraP2 interpolated the bands from 167 k-points that symmetry leaves distinct, and misses further points near the edges by about 2 meV. The crystal's lattice planes lie up to 10.1 Å apart, so each k-point near a band edge was put on a line of 12 across the zone, at right angles to those planes. As a check, the sums were repeated with lines of half as many, and with a Fourier series that is smoother from one line to the next, each time with other random shifts. That changes the given tables of Seebeck coefficients and conductivities by 5% or less, with a coefficient's size taken as at least 86 μV/K and at most 500. Any that it changes by over 5%, or doesn't give, is null, as is an axis's coefficient wherever its conductivity is. So is any mass or power factor that rests on one, or itself changes by over 10%, or whose best doping isn't settled.", "The values without an axis are for grains of all orientations side by side. In so low a symmetry the axes are the conductivity's principal ones, which are found anew at each doping and temperature. It can conduct under 5% as well along the third as it does at best, so the coefficient there is of little use."]}, "run_times": {"this_property": ["r²SCAN+SOC single point with band energies, 5 runs (56 atoms, 12 k-points): from 58 s (bands at 4 k-points) to 2.1 min (bands at 23 k-points) on 16 vCPUs (Intel Xeon), summing to 8.3 min.", "Gaussian-process model of a hybrid's correction to the bands, 3 runs: 1 to 2 s each on 4 vCPUs (AMD EPYC), summing to 4 s.", "HSE06+SOC single point with band energies, 5 runs (56 atoms, 6 k-points, bands at 6 k-points, light settings): 5.0 to 6.8 min each on 32 vCPUs (Intel Xeon), summing to 28 min.", "r²SCAN+SOC single point with band energies, 3 runs (56 atoms, 12 k-points): from 2.7 min (bands at 41 k-points) to 5.7 min (bands at 42 k-points) on 16 vCPUs (Intel Xeon), summing to 14 min.", "BoltzTraP2, band interpolation and Boltzmann transport, 3 runs (56 atoms, 26 bands): from 14 s (86 irreducible k-points) to 18 s (167 irreducible k-points) on 4 vCPUs (AMD EPYC), summing to 49 s.", "BoltzTraP2, band interpolation and search for valleys (56 atoms, 26 bands, 49 irreducible k-points): 3 s on 4 vCPUs (AMD EPYC).", "Together these used 21 vCPU-hours."]}}